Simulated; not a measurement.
{"formula": "Fe3NiP2", "space_group": "Pmc2_1", "property": "magnetic moments under pressure", "method": {"name": "r²SCAN, from cells of slightly less and more volume with the shape and atoms relaxed, at 0 K", "program": "dft", "known_error": "In our tests of r²SCAN on three strongly magnetic metals, the net moment's fall with pressure was within 12% of the measured one in two of them, but three times too small in YFe₂, and in 29 crystals whose d ln m/d ln V was 1 or more, another meta-GGA found no magnetic order in half, and typically differed by a factor of two in the rest."}, "notes": ["The remaining notes are on the crystal's structure and ground state.", "r²SCAN puts the magnetic metals Cr, Fe and Co too low in energy beside many of their compounds, so one that has been made can seem unstable, most of all where that element is among its competing phases.", "r²SCAN can give a metal moments that are too large, or that the real one lacks, and can choose the wrong order."], "caution": "The crystal's structure or ground state is in some doubt; see the notes after the results.", "values": {"log_moment_slope_with_log_volume": 0.63, "hydrostatic_bulk_modulus_GPa": 212}, "structure": {"cell": {"a": 3.522, "b": 6.442, "c": 5.785}, "sites": [["Fe", "2a", 0, 0.0872, 0], ["Fe", "2a", 0, 0.3168, 0.3803], ["Fe", "2b", 0.5, 0.1831, 0.6733], ["Ni", "2b", 0.5, 0.4162, 0.0552], ["P", "2a", 0, 0.3698, 0.7583], ["P", "2b", 0.5, 0.1309, 0.2954]], "relaxed_in": "r²SCAN", "starting_structure": "a calculated one from the Materials Project"}, "ground_state": {"method": "r²SCAN", "program": "dft", "energy_above_hull_meV_per_atom": 57, "magnetic_order": "ferromagnetic", "kind_of_order_is_decided_in_this_method": false}, "notes_on_the_results": {"notes": ["With 2% less and more volume (steps of 0.02 in ln V), and the shape and atoms relaxed, in the same magnetic order, the pressure changes by +4.45 and −4.03 GPa, which is a bulk modulus of 212 GPa. Each 1% of volume changes a by 0.32%, b by 0.23% and c by 0.45%.", "The integral of the spin density's size, which is 0.81 μB per atom, changes by −1.28% when squeezed and by +1.24% when stretched, so d ln m/d ln V is 0.63. The net moment changes by −0.036 and +0.034 μB per formula unit.", "The remaining notes are on the crystal's structure and ground state.", "The magnetic order is undecided, since the lowest states are too close to rank with confidence."]}, "run_times": {"this_property": ["r²SCAN relaxation in a fixed cell, 6 runs (12 atoms, 660 k-points, spin-polarised): from 52 s (2 steps) to 88 s (4 steps) on 16 vCPUs, summing to 7.1 min."]}}